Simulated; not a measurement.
{"material": "Pnma Co₂Si(001) on R-3m MgCN₂(11-20)", "family": "metals on semiconductors and insulators", "design": {"substrate": "MgCN2", "film": "Co2Si", "fit": 1}, "method": "One abrupt interface between two stoichiometric slabs in vacuum, at 0 K, with the film strained to the substrate. Indices are on the axes of each space group's standard setting. Each crystal was relaxed beforehand in r²SCAN+rVV10 in VASP. The learned potential PET-MAD ranked its faces and endings, and with D3 chose the arrangement, and but for magnetic metals and some other magnets set the film's thinning and inner displacements and each slab's far face, which DFT holds as they are. r²SCAN+rVV10 in our DFT code (PAW, 480 eV, dipole correction) relaxed up to 6 Å on each side of the interface, and the same atoms of each slab alone, for up to three pairs of endings. The values are those of the pair with the highest work of separation less the cost of its two cuts, which is the potential's less what the bare slabs gain in DFT. Band edges are those of the unstrained bulk crystals in HSE06, plus any spin–orbit shift from r²SCAN in VASP, lined up by the atoms' potentials in each slab's middle, and followed to the interface along any field there.", "check_against_measurements": {"summary": "The barriers were compared with published measurements on 249 pairs, whatever face was measured and with a pair's two barriers related by its measured gap, and were 0.45 eV off for electrons and 0.53 for holes (root mean square), with the largest misses on wide gaps. Their differences between two substrates under one metal beat predicting none, though for electrons only narrowly without the gaps of over 5 eV, but those between two metals on one substrate didn't: they were 0.44 eV off against 0.38, though 70% of those measured at 0.2 eV or more had the right sign. The works were compared with those of 62 pairs, mostly from liquid drops on ceramics or glass and then raised by 28% (the median by which the solid metals' calculated surface energies exceed their liquids' measured surface tensions), and were 0.76 J/m² too high on average, most of all on nitrides, SiC and diamond, and their differences were worse than predicting none (1.04 against 0.54 J/m²). The dipole is unchecked. Where two metals' barriers were calculated to differ by 0.65 eV or more, the measured difference was typically a third of that, so a ranking of metals is the calculation's, and may not hold in real contacts. The 25 electron barriers that were calculated at 0.6 eV or less, with 1.5 eV or more for holes, were 0.5 eV too low on average. About a fifth of the library was added after this comparison: most of its magnets, ordered alloys and semimetals, every crystal of over 24 atoms, and those with Pr, Nd or a noble gas. Eleven electron barriers with those metals, seven of them Cr's, were then 0.77 eV off, or 0.43 without Cr on BN, which was 2.2 eV too low. Three more were stopped unfinished.", "properties": {"electron barrier": {"bar": "missed, with an error in a change of substrate of 0.63 eV, against a bar of 0.40 and 1.31 for predicting no change", "least_change_taken_as_resolved": "0.65 eV"}, "hole barrier": {"bar": "missed, with an error in a change of substrate of 0.80 eV, against a bar of 0.40 and 1.71 for predicting no change", "least_change_taken_as_resolved": "0.8 eV"}}, "failed": {"a barrier's change between two metals on one substrate": "an error of 0.44 eV, against a bar of 0.40 and 0.38 for predicting no change", "work of separation": "an error in a change of 1.04 J/m², against a bar of 0.45 and 0.54 for predicting no change"}}, "known_limit": "Against measurements of liquid metals on crystals with a gap, this method's works of separation did worse than predicting no change. They are those of ideal, clean faces, and can be many times the measured ones, above all on diamond, SiC and nitrides. Our DFT code often warns that a k-mesh, which is shifted off Γ, lacks the crystal's symmetry. For 107 bulk crystals with that warning, the HSE06 gaps were within 0.1 eV of VASP's. Its effect on the slabs is untested.", "warnings": ["Co₂Si is taken to have no magnetic order, and so has no spin here, whether or not r²SCAN would give it a moment.", "Nothing tests how far the two crystals would react in time, or whether this interface could be grown. Other faces, endings or oxygen contents can give very different values."], "substrate": {"formula": "MgCN2", "space_group": "R-3m", "lattice_lengths_A": [3.243, 3.243, 14.116], "face": "(11-20)", "cells_in_the_ending": 1, "outer_planes_before_relaxing": "MgCN₂, MgCN₂ at 1.6 Å", "on_the_relaxed_bare_face": "each element's outermost atom lies at a depth of 0.0 Å for C, 0.0 Å for N and 0.3 Å for Mg", "hse06_gap_eV": 5.03, "r2scan_rvv10_gap_without_spin_orbit_coupling_eV": 4.21, "spin_orbit_coupling_included": false, "bare_ionisation_energy_eV": 6.03, "bare_electron_affinity_eV": 1.0}, "film": {"formula": "Co2Si", "space_group": "Pnma", "lattice_lengths_A": [4.798, 3.659, 6.982], "face": "(001)", "cells_in_the_ending": 1, "outer_planes_before_relaxing": "CoSi, Co at 1.1 Å, Co at 1.5 Å, CoSi at 2.4 Å", "on_the_relaxed_bare_face": "each element's outermost atom lies at a depth of 0.0 Å for Co and 0.1 Å for Si", "note": "The lattice lengths are the unstrained crystal's, and the bare levels the strained film's.", "bare_work_function_eV": 4.87}, "fit": "3 cells of Co₂Si(001) on 2 of MgCN₂(11-20), with [1-10] along [2-201], in 52.9 Å² and 168 atoms; the film is strained by +2.3% and −1.9% in the plane and −0.2% along its normal", "values": {"electron_barrier_eV": 2.78, "hole_barrier_eV": 2.25, "work_of_separation_J_per_m2": 0.96, "shortest_distance_across_A": 2.02, "interface_dipole_eV": 1.09}, "standard_errors": {}, "definitions": {"electron_barrier_eV": "The substrate's conduction edge less the Fermi level.", "hole_barrier_eV": "The Fermi level less the substrate's valence edge.", "work_of_separation_J_per_m2": "The energy to part the interface into two relaxed slabs, with the film still strained.", "shortest_distance_across_A": "The shortest distance between an atom of the substrate and one of the film.", "interface_dipole_eV": "How far joining raises the film's levels against the substrate's, from where a common vacuum level puts them."}, "search": ["the learned potential PET-MAD, with D3's dispersion, relaxed 32 placings, and has a work of separation of 0.98 J/m² for this one", "MgCN₂ ends, before relaxing and in one cell of its face, in MgCN₂, MgCN₂ at 1.6 Å", "Co₂Si ends, before relaxing and in one cell of its face, in CoSi, Co at 1.1 Å, Co at 1.5 Å, CoSi at 2.4 Å"], "other_endings": [], "bonding": "shortest distance across 2.02 Å (Co–N, the film's atom first); contacts within 1.17 times their covalent radii and 0.7 Å of both atoms' shortest: Co–N 3.8 per nm² at 2.02–2.03 Å, Co–Mg 3.8 per nm² at 2.62–2.79 Å", "structure": {"cell_A": [[2.988, 5.219, 0.0], [-7.141, 5.219, 0.0], [0.0, 0.0, 46.08]], "symbols": "Mg C N N Mg C N N Mg C N N Mg C N N Mg C N N Mg C N N Mg C N N Mg C N N Mg C N N Mg C N N Mg C N N Mg C N N Mg C N N Mg C N N Mg C N N Mg C N N Mg C N N Mg C N N Mg C N N Mg C N N Mg C N N Mg C N N Mg C N N Mg C N N Co Si Co Co Si Co Co Si Co Co Si Co Co Si Co Co Si Co Co Si Co Co Si Co Co Si Co Co Si Co Co Si Co Co Si Co Co Si Co Co Si Co Co Si Co Co Si Co Co Si Co Co Si Co Co Si Co Co Si Co Co Si Co Co Si Co Co Si Co Co Si Co", "substrate_atoms": 96, "positions_from_the_learned_potential_A": [[-3.11, 7.83, 6.98], [0.46, 5.22, 6.7], [-3.57, 5.87, 6.72], [-0.57, 4.56, 6.73], [-7.13, 5.22, 8.25], [-5.64, 7.83, 8.4], [-4.54, 8.34, 8.4], [0.39, 2.09, 8.41], [-3.11, 7.83, 10.04], [0.45, 5.22, 9.99], [-3.48, 5.69, 9.99], [-0.67, 4.75, 9.99], [-4.15, 10.44, 11.63], [-5.65, 7.83, 11.63], [-4.51, 8.28, 11.63], [0.36, 2.16, 11.63], [-3.11, 7.83, 13.25], [0.46, 5.22, 13.25], [-3.47, 5.67, 13.25], [-0.68, 4.77, 13.25], [-4.15, 10.44, 14.87], [-5.65, 7.83, 14.87], [-4.51, 8.28, 14.87], [0.36, 2.16, 14.87], [-3.11, 7.83, 16.49], [0.46, 5.22, 16.49], [-3.47, 5.67, 16.49], [-0.68, 4.77, 16.49], [-4.15, 10.44, 18.11], [-5.65, 7.83, 18.11], [-4.51, 8.28, 18.11], [0.36, 2.16, 18.11], [-3.1, 7.84, 19.72], [0.46, 5.22, 19.75], [-3.47, 5.67, 19.76], [-0.67, 4.76, 19.72], [-7.09, 5.26, 21.35], [-5.61, 7.86, 21.37], [-4.48, 8.33, 21.43], [0.41, 2.18, 21.31], [-2.97, 7.9, 22.94], [0.57, 5.27, 23.04], [-3.38, 5.78, 23.01], [-0.55, 4.8, 22.94], [-6.92, 5.27, 24.56], [-5.38, 7.88, 24.52], [-4.27, 8.38, 24.76], [0.7, 2.14, 24.28], [-1.03, 2.61, 6.98], [-4.6, 5.22, 6.7], [1.5, 5.87, 6.72], [-5.64, 4.56, 6.73], [-2.07, 5.22, 8.25], [-3.57, 2.61, 8.4], [-2.47, 3.12, 8.4], [-1.68, 7.31, 8.41], [-1.03, 2.61, 10.04], [-4.61, 5.22, 9.99], [1.58, 5.69, 9.99], [-5.74, 4.75, 9.99], [-2.08, 5.22, 11.63], [-0.58, 7.83, 11.63], [-2.43, 3.06, 11.63], [-1.72, 7.38, 11.63], [-1.04, 2.61, 13.25], [-4.61, 5.22, 13.25], [1.59, 5.67, 13.25], [-5.75, 4.77, 13.25], [-2.08, 5.22, 14.87], [-0.58, 7.83, 14.87], [-2.43, 3.06, 14.87], [-1.72, 7.38, 14.87], [-1.04, 2.61, 16.49], [-4.61, 5.22, 16.49], [1.59, 5.67, 16.49], [-5.75, 4.77, 16.49], [-2.08, 5.22, 18.11], [-0.58, 7.83, 18.11], [-2.43, 3.06, 18.11], [-1.72, 7.38, 18.11], [-1.02, 2.62, 19.73], [-4.6, 5.22, 19.74], [1.59, 5.68, 19.78], [-5.74, 4.78, 19.73], [-2.02, 5.25, 21.32], [-3.51, 2.64, 21.36], [-2.39, 3.09, 21.47], [-1.65, 7.4, 21.26], [-0.91, 2.68, 23.03], [-4.5, 5.29, 22.98], [1.69, 5.75, 23.13], [-5.61, 4.79, 22.95], [-1.88, 5.45, 24.45], [-3.35, 2.81, 24.54], [-2.31, 3.42, 24.83], [-1.35, 7.43, 24.23], [0.58, 3.5, 39.38], [-4.43, 9.57, 39.26], [-1.21, 4.81, 38.51], [1.01, 5.69, 38.15], [0.71, 3.56, 37.22], [-4.19, 9.66, 36.97], [-0.61, 5.04, 36.14], [1.66, 5.95, 35.87], [1.37, 3.82, 35.04], [-3.59, 9.9, 34.6], [-0.5, 5.09, 33.84], [1.59, 5.92, 33.56], [0.76, 3.58, 32.65], [-4.28, 9.63, 32.38], [-1.2, 4.82, 31.61], [0.99, 5.68, 31.19], [0.7, 3.55, 30.35], [-4.17, 9.67, 30.08], [-0.59, 5.06, 29.24], [1.65, 5.94, 29.03], [1.36, 3.82, 28.06], [-3.58, 9.91, 27.64], [-0.37, 5.15, 26.98], [1.73, 6.04, 26.86], [-0.81, 6.98, 39.38], [-1.66, 2.61, 39.26], [-2.59, 8.29, 38.51], [-3.36, 3.95, 38.15], [-0.67, 7.04, 37.22], [-1.42, 2.71, 36.97], [-2.0, 8.52, 36.14], [-2.72, 4.21, 35.87], [-0.02, 7.3, 35.04], [-0.82, 2.95, 34.6], [-1.88, 8.57, 33.84], [-2.78, 4.18, 33.56], [-0.62, 7.06, 32.65], [-1.51, 2.67, 32.38], [-2.58, 8.29, 31.62], [-3.38, 3.95, 31.17], [-0.7, 7.03, 30.36], [-1.41, 2.73, 30.1], [-1.99, 8.54, 29.26], [-2.72, 4.21, 28.95], [-0.04, 7.29, 28.1], [-0.81, 2.96, 27.74], [-1.76, 8.62, 27.03], [-2.6, 4.2, 26.66], [-5.18, 5.24, 39.38], [-3.05, 6.09, 39.26], [0.18, 1.33, 38.51], [-4.74, 7.43, 38.15], [-5.04, 5.3, 37.22], [-2.81, 6.19, 36.97], [0.77, 1.56, 36.14], [-4.1, 7.69, 35.87], [-4.39, 5.56, 35.04], [-2.2, 6.43, 34.6], [0.88, 1.61, 33.84], [-4.16, 7.66, 33.56], [-4.99, 5.32, 32.65], [-2.9, 6.15, 32.38], [0.19, 1.33, 31.61], [-4.76, 7.43, 31.16], [-5.05, 5.29, 30.35], [-2.79, 6.2, 30.08], [0.79, 1.57, 29.25], [-4.09, 7.7, 28.92], [-4.39, 5.56, 28.06], [-2.21, 6.42, 27.67], [-6.15, 6.88, 27.03], [-4.0, 7.69, 26.63]], "relaxed_positions_A": [[-3.11, 7.83, 6.98], [0.46, 5.22, 6.7], [-3.57, 5.87, 6.72], [-0.57, 4.56, 6.73], [-7.13, 5.22, 8.25], [-5.64, 7.83, 8.4], [-4.54, 8.34, 8.4], [0.39, 2.09, 8.41], [-3.11, 7.83, 10.04], [0.45, 5.22, 9.99], [-3.48, 5.69, 9.99], [-0.67, 4.75, 9.99], [-4.15, 10.44, 11.63], [-5.65, 7.83, 11.63], [-4.51, 8.28, 11.63], [0.36, 2.16, 11.63], [-3.11, 7.83, 13.25], [0.46, 5.22, 13.25], [-3.47, 5.67, 13.25], [-0.68, 4.77, 13.25], [-4.15, 10.44, 14.87], [-5.65, 7.83, 14.87], [-4.51, 8.28, 14.87], [0.36, 2.16, 14.87], [-3.11, 7.83, 16.49], [0.46, 5.22, 16.49], [-3.47, 5.67, 16.49], [-0.68, 4.77, 16.49], [-4.15, 10.44, 18.11], [-5.65, 7.83, 18.11], [-4.51, 8.28, 18.11], [0.36, 2.16, 18.11], [-3.11, 7.84, 19.73], [0.46, 5.22, 19.74], [-3.47, 5.68, 19.76], [-0.67, 4.77, 19.71], [-7.09, 5.26, 21.36], [-5.61, 7.86, 21.36], [-4.47, 8.33, 21.44], [0.41, 2.18, 21.3], [-2.99, 7.9, 22.99], [0.57, 5.27, 23.0], [-3.38, 5.77, 23.02], [-0.56, 4.8, 22.91], [-6.96, 5.28, 24.57], [-5.4, 7.89, 24.52], [-4.29, 8.39, 24.77], [0.68, 2.16, 24.27], [-1.03, 2.61, 6.98], [-4.6, 5.22, 6.7], [1.5, 5.87, 6.72], [-5.64, 4.56, 6.73], [-2.07, 5.22, 8.25], [-3.57, 2.61, 8.4], [-2.47, 3.12, 8.4], [-1.68, 7.31, 8.41], [-1.03, 2.61, 10.04], [-4.61, 5.22, 9.99], [1.58, 5.69, 9.99], [-5.74, 4.75, 9.99], [-2.08, 5.22, 11.63], [-0.58, 7.83, 11.63], [-2.43, 3.06, 11.63], [-1.72, 7.38, 11.63], [-1.04, 2.61, 13.25], [-4.61, 5.22, 13.25], [1.59, 5.67, 13.25], [-5.75, 4.77, 13.25], [-2.08, 5.22, 14.87], [-0.58, 7.83, 14.87], [-2.43, 3.06, 14.87], [-1.72, 7.38, 14.87], [-1.04, 2.61, 16.49], [-4.61, 5.22, 16.49], [1.59, 5.67, 16.49], [-5.75, 4.77, 16.49], [-2.08, 5.22, 18.11], [-0.58, 7.83, 18.11], [-2.43, 3.06, 18.11], [-1.72, 7.38, 18.11], [-1.03, 2.62, 19.74], [-4.61, 5.22, 19.74], [1.59, 5.68, 19.77], [-5.74, 4.78, 19.72], [-2.03, 5.25, 21.33], [-3.52, 2.64, 21.36], [-2.39, 3.09, 21.45], [-1.67, 7.4, 21.27], [-0.94, 2.68, 23.05], [-4.5, 5.28, 22.99], [1.69, 5.74, 23.09], [-5.62, 4.8, 22.96], [-1.87, 5.43, 24.46], [-3.33, 2.78, 24.54], [-2.28, 3.38, 24.84], [-1.34, 7.4, 24.22], [0.64, 3.5, 39.43], [-4.36, 9.58, 39.31], [-1.14, 4.81, 38.55], [1.08, 5.69, 38.19], [0.78, 3.56, 37.26], [-4.12, 9.67, 37.02], [-0.55, 5.05, 36.18], [1.72, 5.95, 35.91], [1.44, 3.82, 35.09], [-3.52, 9.91, 34.65], [-0.43, 5.09, 33.89], [1.66, 5.92, 33.61], [0.83, 3.58, 32.7], [-4.21, 9.63, 32.43], [-1.11, 4.83, 31.64], [1.08, 5.69, 31.23], [0.77, 3.55, 30.38], [-4.11, 9.65, 30.11], [-0.52, 5.06, 29.27], [1.72, 5.95, 29.05], [1.4, 3.81, 28.06], [-3.52, 9.9, 27.7], [-0.34, 5.13, 26.99], [1.77, 6.02, 26.87], [-0.74, 6.98, 39.43], [-1.59, 2.62, 39.31], [-2.52, 8.29, 38.55], [-3.29, 3.95, 38.19], [-0.6, 7.04, 37.26], [-1.35, 2.71, 37.02], [-1.93, 8.53, 36.18], [-2.65, 4.21, 35.91], [0.05, 7.3, 35.09], [-0.75, 2.95, 34.65], [-1.82, 8.57, 33.89], [-2.71, 4.18, 33.61], [-0.55, 7.06, 32.7], [-1.45, 2.67, 32.43], [-2.49, 8.3, 31.64], [-3.29, 3.96, 31.21], [-0.63, 7.03, 30.4], [-1.35, 2.73, 30.14], [-1.91, 8.54, 29.28], [-2.64, 4.21, 28.94], [0.01, 7.28, 28.11], [-0.76, 2.95, 27.79], [-1.74, 8.6, 27.04], [-2.59, 4.22, 26.67], [-5.11, 5.24, 39.43], [-2.98, 6.1, 39.31], [0.25, 1.33, 38.55], [-4.68, 7.43, 38.19], [-4.97, 5.3, 37.26], [-2.74, 6.19, 37.02], [0.84, 1.57, 36.18], [-4.03, 7.69, 35.91], [-4.32, 5.56, 35.09], [-2.14, 6.43, 34.65], [0.95, 1.61, 33.89], [-4.1, 7.66, 33.61], [-4.92, 5.32, 32.7], [-2.83, 6.15, 32.43], [0.28, 1.34, 31.64], [-4.67, 7.43, 31.19], [-4.99, 5.29, 30.38], [-2.74, 6.19, 30.1], [0.87, 1.57, 29.27], [-4.01, 7.7, 28.9], [-4.35, 5.54, 28.03], [-2.15, 6.43, 27.71], [-6.13, 6.86, 27.03], [-3.97, 7.65, 26.62]], "largest_force_eV_per_A": 0.065}, "notes_on_the_results": {"warnings": ["Co₂Si relaxed to a volume 6% under that of the measured structure from which it started."]}, "run_times": ["structure search with the learned potential PET-MAD and D3 (168 atoms): 548 s on 16 vCPUs (AMD EPYC).", "r²SCAN+rVV10 potentials and edges of a bulk crystal in our DFT code (4 atoms): 4 s on 16 vCPUs (AMD EPYC).", "HSE06 band edges of a bulk crystal in our DFT code (4 atoms): 6 s on 16 vCPUs (AMD EPYC).", "r²SCAN+rVV10 relaxation of a slab in our DFT code, 3 runs (72 to 168 atoms): 69 to 564 s each on 16 vCPUs (AMD EPYC).", "r²SCAN+rVV10 single point of a slab in our DFT code, 3 runs (72 to 168 atoms): 53 to 429 s each on 16 vCPUs (AMD EPYC, Intel Xeon)."]}